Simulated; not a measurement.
{"formula": "Sr2AlO4", "space_group": "I4/mmm", "property": "band gap", "method": {"name": "HSE06, without phonons or spin–orbit coupling", "program": "dft", "known_error": "In our tests HSE06 and r²SCAN disagreed on which magnets are half-metals, as on Co₂MnSi and Co₂FeSi, and we have no test of one spin's gap against measurement."}, "notes": ["HSE06 exaggerates a metal's splitting of the spins, and can make a half-metal of one that really has no such gap, or no moments.", "The calculation keeps the crystal's symmetry, so it could miss a gap that needs orbitals or charges to order, or atoms to pair.", "The remaining notes are on the crystal's structure and ground state.", "Without a U, r²SCAN can turn an insulating oxide or halide with moments into a metal.", "r²SCAN can give a metal moments that are too large, or that the real one lacks, and can choose the wrong order."], "values": {"band_gap_eV": 0.0, "gap_of_one_spin_eV": 6.24, "sizes_of_the_largest_moments_within_atomic_spheres_μB": {"O": 0.24}}, "structure": {"cell": {"a": 3.804, "c": 12.439}, "sites": [["Sr", "4e", 0, 0, 0.3574], ["Al", "2a", 0, 0, 0], ["O", "4c", 0, 0.5, 0], ["O", "4e", 0, 0, 0.1548]], "relaxed_in": "r²SCAN", "starting_structure": "a calculated one from the Alexandria database"}, "ground_state": {"method": "r²SCAN", "program": "dft", "energy_above_hull_meV_per_atom": 60, "band_gap_eV": 0.0, "magnetic_order": "ferromagnetic"}, "notes_on_the_results": {"notes": ["It is a half-metal in HSE06: the majority spin has a gap of 6.24 eV, with the Fermi level about 0.6 eV above the gap's lower edge.", "In r²SCAN it is a half-metal too."]}, "run_times": {"this_property": ["HSE06 single point with band energies (7 atoms, 147 k-points, bands at 9 k-points, spin-polarised): 94 s on 16 vCPUs (AMD EPYC)."]}}